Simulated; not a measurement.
{"formula": "CaCo6Sb4", "space_group": "P-6m2", "property": "magnetic ground state among collinear orders", "method": {"name": "r²SCAN", "program": "dft", "known_error": "On metals of V to Ni other than oxides and halides in our tests, it told rightly whether a magnet has a net moment or is an antiferromagnet in 82 of 96, made strong magnets' net moments 14% too large on average, and gave moments to 13 of 22 that have no magnetic order. Its competing phases and elements may have used any of our builds. Put on one zero, their energies agreed within 0.13 meV per atom in nine of ten, but about one magnetic run in fifty ended in another state."}, "notes": ["The moments are spins alone, and a site's is that within a sphere whose radius is about 0.4 of its atom's shortest bond.", "A label such as Co1 counts that element's sites, in the structure's order.", "The values with spin–orbit coupling rest on a further run, with no atom moved and the spins started along c. All the others leave it out.", "Moments that are too large can reverse the polarisation's sign, as they do in iron.", "r²SCAN puts the magnetic metals Cr, Fe and Co too low in energy beside many of their compounds, so one that has been made can seem unstable, most of all where that element is among its competing phases.", "In our tests r²SCAN made most magnetic metals' net moments too large, a few by over half. A weak moment can be several times too large, and even a large one may not be real."], "caution": "Some of these results are doubtful; see the notes after them.", "structure": {"cell": {"a": 7.189, "c": 4.038}, "sites": [["Ca", "1a", 0, 0, 0], ["Co", "3j", 0.5449, 0.4551, 0], ["Co", "3k", 0.2121, 0.7879, 0.5], ["Sb", "1c", "1/3", "2/3", 0], ["Sb", "3k", 0.8162, 0.1838, 0.5]], "relaxed_in": "r²SCAN", "starting_structure": "a calculated one from the Alexandria database"}, "values": {"magnetic_order": "ferromagnetic", "kind_of_order_is_decided_in_this_method": false, "net_moment_μB_per_formula_unit": 6.51, "magnetisation_T": 0.42, "site_moments_μB": {"Co1": 1.37, "Co2": 1.1, "Sb2": -0.04}, "spin_polarisation_at_fermi_level_percent": -14, "with_spin_orbit": {"sizes_of_spin_moments_μB": {"Co": {"from": 1.12, "to": 1.36}}, "net_spin_moment_μB_per_formula_unit": 6.54}, "without_it_on_the_same_k_points": {"sizes_of_spin_moments_μB": {"Co": {"from": 1.12, "to": 1.36}}, "net_spin_moment_μB_per_formula_unit": 6.55}, "list_of_orders": [{"order": "parallel spins", "energy_meV_per_magnetic_atom": 0}, {"order": "spins opposed in none of the Co2–Co2 pairs at 2.61 Å, 2/3 of the Co1–Co1 pairs at 2.63 Å and none of the Co1–Co2 pairs at 3.05 Å", "energy_meV_per_magnetic_atom": 7.9}, {"order": "spins opposed in 2/3 of the Co2–Co2 pairs at 2.61 Å, 2/3 of the Co1–Co1 pairs at 2.63 Å and 1/3 of the Co1–Co2 pairs at 3.05 Å", "energy_meV_per_magnetic_atom": 30}]}, "ground_state": {"method": "r²SCAN", "program": "dft", "energy_above_hull_meV_per_atom": 241}, "notes_on_the_results": {"notes": ["By their coarse meshes of k-points, the list's energies can be several meV off.", "The polarisation is averaged over about 0.1 eV, and is negative since it favours the minority spin.", "The magnetic order is undecided, since the lowest states are too close to rank with confidence. One of them has opposed spins and no net moment, and the values are for another.", "This is the lowest state found from 11 collinear starts. The list's distances and energies, per Co, are from rougher runs with fewer k-points, on the structure relaxed from parallel spins. With the two compared states relaxed and with the full k-points, the best other state lies 0.4 meV per Co higher. The list leaves out further states, from +35 up."]}}